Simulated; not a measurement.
{"formula": "Fe(H2PO2)3", "space_group": "R-3", "property": "magnetic ordering temperature, exchange couplings and magnons", "method": {"name": "r²SCAN+rVV10 fit to collinear orders' energies, with a classical Monte Carlo", "program": "The DFT code and UppASD 6.0.2", "known_error": "On insulators in our tests, it came within a quarter of the measured ordering temperature for 8 of 17, and was mostly too high."}, "notes": ["These values belong to the calculated collinear order, which may well not be the real one, and another order would have others.", "The couplings are from the energies of collinear orders, with the relaxed crystal held. 13 runs were made, in cells of up to 64 atoms. The k-meshes have 18 to 54 points.", "The model leaves out anisotropy, which can hold a collinear order against a small gain.", "The Curie–Weiss temperature is much rougher than an ordering temperature, and can have the wrong sign where couplings compete.", "A coupling's neighbours are the number of such pairs that an atom of its first site has, on average.", "With the same couplings, quantum spins S would have mean-field and Curie–Weiss temperatures (S + 1)/S times as large as these classical ones.", "For Cr, Mn, Fe and Ni, r²SCAN's couplings are about 1.2 to 2.2 times too strong (judging by Alaei et al., arXiv:2504.15764). Classical spins order too low, which partly hides that in the temperature.", "An element's sites are numbered as they come in the structure.", "The remaining notes are on the crystal's structure and ground state.", "Without a U, the gap in r²SCAN+rVV10 of a compound with moments on an open d shell can be several times too narrow.", "r²SCAN+rVV10 can choose the wrong magnetic order, or give one to a crystal that really has none."], "caution": "Some of these results are doubtful; see the notes after them.", "structure": {"cell": {"a": 10.761, "c": 9.707}, "sites": [["Fe", "3a", 0, 0, 0], ["Fe", "3b", 0, 0, 0.5], ["H", "18f", 0, 0.3409, 0.4187], ["H", "18f", 0.0698, 0.5049, 0.9046], ["P", "18f", 0.0129, 0.8057, 0.2461], ["O", "18f", 0.0432, 0.1702, 0.6182], ["O", "18f", 0.0538, 0.1739, 0.8839]], "relaxed_in": "r²SCAN+rVV10", "starting_structure": "a measured one from the Crystallography Open Database"}, "values": {"curie_temperature_K": null, "mean_field_temperature_K": null, "curie_weiss_temperature_K": -15, "model_keeps_the_order": false, "magnon_bandwidth_meV": null, "mean_spins_with_what_they_induce_μB": {"Fe1": 5.0, "Fe2": 5.0}, "chief_couplings": [{"pair": "Fe1–Fe2", "distance_Å": 4.85, "neighbours": 2, "spins": "opposed", "J_meV": -1.57}, {"pair": "Fe1–Fe2", "distance_Å": 6.42, "neighbours": 6, "spins": "opposed", "J_meV": 0.0}, {"pair": "Fe1–Fe1", "distance_Å": 7.01, "neighbours": 6, "spins": "parallel", "J_meV": -0.12}, {"pair": "Fe1–Fe1", "distance_Å": 8.97, "neighbours": 6, "spins": "parallel", "J_meV": -0.01}, {"pair": "Fe2–Fe2", "distance_Å": 7.01, "neighbours": 6, "spins": "parallel", "J_meV": -0.1}, {"pair": "Fe2–Fe2", "distance_Å": 8.97, "neighbours": 6, "spins": "parallel", "J_meV": -0.03}]}, "ground_state": {"method": "r²SCAN+rVV10", "program": "dft", "energy_above_hull_meV_per_atom": 107, "magnetic_order": "ferrimagnetic"}, "notes_on_the_results": {"notes": ["They are fitted to E = −Σ J e·e over pairs of unit vectors, so a positive J favours parallel spins. There are 6 couplings, out to 9.0 Å, which take in those of longer bonds. The fit misses the energies by 0.00 meV per spin, where those energies span 3.6 meV per spin. One of the orders lies 0.53 meV per spin below the calculated order.", "All of one atom's couplings add up to: Fe1 +2.35, Fe2 +2.34 meV. In such a sum each counts as positive where it favours this order. In the model, parallel spins lie 3.1 meV per spin above this order, with the structure held.", "Cooled in UppASD, the model ends in a spiral or canted state, 0.59 meV per spin below this order. That gain is 33.5% of the cooled state's energy. In that state the Fe1–Fe1 pairs at 7.01 Å that are parallel in this order have a mean cosine of −0.50, and the Fe2–Fe2 pairs at 7.01 Å that are parallel in this order have a mean cosine of −0.50.", "In a classical Monte Carlo (UppASD) the cooled state orders at 4.9 K, against 14 K in mean field. Since that state isn't the collinear order that was calculated, neither of its temperatures is given as a value.", "The remaining notes are on the crystal's structure and ground state.", "Its volume ends 8% smaller than in the measured structure from which it began. The calculation leaves out thermal and zero-point expansion.", "Its opposed Fe moments are equal, as in an antiferromagnet, and it counts as ferrimagnetic only because no symmetry relates their sites."]}, "run_times": {"this_property": ["r²SCAN+rVV10 single point, 13 runs (spin-polarised): from 6 s (32 atoms, 54 k-points) to 23 s (64 atoms, 18 k-points) on 16 vCPUs (AMD EPYC), summing to 2.5 min.", "UppASD, classical Heisenberg Monte Carlo temperature scan with the model's ground state (2 spins and 20 couplings per cell, supercells of some thousands of spins): 51 s on 16 vCPUs (AMD EPYC).", "Together these used 54 vCPU-minutes."]}}